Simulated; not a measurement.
{"formula": "C12H23Al2NO", "space_group": "P-1", "property": "effective masses", "method": {"name": "r²SCAN+rVV10 without spin–orbit coupling or phonons, as the bare bands' conductivity masses, averaged over each edge's carriers at 300 K", "program": "The DFT code and BoltzTraP2 26.3.1"}, "notes": ["A carrier's mass is the harmonic mean over directions.", "The distance to the next band is the least at one k-point, among the states within 0.1 eV of the edge.", "A density-of-states mass gives the effective density of states at 300 K, and can lie under the conductivity mass where a band isn't parabolic.", "Values are capped at 50 mₑ. A heavier mass is only rough, and the interpolation's noise can make it far too light.", "Coordinates of k are in the reciprocal axes of the conventional cell.", "The remaining notes are on the crystal's structure and ground state.", "In a crystal of molecules, the gap in r²SCAN+rVV10 was typically 35 to 45% narrower than by G₀W₀ in our tests."], "structure": {"cell": {"a": 7.2, "b": 9.988, "c": 10.264, "alpha": 103.51, "beta": 96.16, "gamma": 97.33}, "sites": [["N", "2i", 0.0787, 0.4221, 0.3971], ["H", "2i", 0.0651, 0.2276, 0.5386], ["H", "2i", 0.0498, 0.5112, 0.1315], ["H", "2i", 0.1039, 0.4703, 0.3218], ["H", "2i", 0.131, 0.0891, 0.8965], ["H", "2i", 0.1338, 0.1755, 0.7658], ["H", "2i", 0.1598, -0.0067, 0.4691], ["H", "2i", 0.2365, 0.2656, 0.9312], ["H", "2i", 0.1837, 0.7129, 0.8431], ["H", "2i", 0.219, 0.4097, 0.7451], ["H", "2i", 0.2308, 0.3209, 0.1766], ["H", "2i", 0.2106, 0.8934, 0.9112], ["H", "2i", 0.2691, 0.5936, 0.2318], ["H", "2i", 0.2519, 0.7522, 0.437], ["H", "2i", 0.2983, 0.8213, 0.6139], ["H", "2i", 0.2597, 0.5193, 0.058], ["H", "2i", 0.3256, 0.0875, 0.1087], ["H", "2i", 0.4047, 0.5507, 0.779], ["H", "2i", 0.4043, 0.4025, 0.6466], ["H", "2i", 0.3939, 0.7989, 0.9465], ["H", "2i", 0.4346, 0.0468, 0.7919], ["H", "2i", 0.4609, 0.7292, 0.5299], ["H", "2i", 0.4553, 0.0768, 0.6277], ["H", "2i", 0.4914, 0.2205, 0.774], ["Al", "2i", 0.1303, 0.7554, 0.092], ["Al", "2i", 0.1854, 0.561, 0.5698], ["C", "2i", 0.1164, 0.1888, 0.8727], ["C", "2i", 0.1215, 0.1972, 0.4443], ["C", "2i", 0.1392, 0.2897, 0.3613], ["C", "2i", 0.1747, 0.0663, 0.4063], ["C", "2i", 0.1835, 0.5782, 0.133], ["C", "2i", 0.2157, 0.2496, 0.2413], ["C", "2i", 0.2462, 0.0287, 0.2855], ["C", "2i", 0.2401, 0.796, 0.9343], ["C", "2i", 0.2691, 0.1191, 0.2028], ["C", "2i", 0.3134, 0.472, 0.6972], ["C", "2i", 0.3095, 0.7314, 0.532], ["C", "2i", 0.4927, 0.8878, 0.2643], ["O", "2i", 0.2913, 0.8933, 0.245]], "relaxed_in": "r²SCAN+rVV10", "starting_structure": "a measured one from the Crystallography Open Database"}, "values": {"electron_mass_mₑ": 29, "electron_masses_by_direction_mₑ": {"at 16° from [101]": 15, "at 6° from [1−1−1]": 47, "at 16° from [11−1]": "over 50"}, "electron_density_of_states_mass_mₑ": 14, "effective_density_of_conduction_states_at_300_K_per_cm3": 1.4e+21, "conduction_bottom_at": "zone-boundary point k = (0, 0.5, 0)", "distance_to_the_next_conduction_band_eV": 0.0, "hole_mass_mₑ": 9.4, "hole_masses_by_direction_mₑ": {"at 18° from a": 4.3, "at 20° from the normal to the ac plane": 14, "at 8° from c": "over 50"}, "hole_density_of_states_mass_mₑ": 8.7, "effective_density_of_valence_states_at_300_K_per_cm3": 6.4e+20, "valence_top_at": "near k = (0.06, 0.21, −0.08)", "distance_to_the_next_valence_band_eV": 0.02}, "ground_state": {"method": "r²SCAN+rVV10", "program": "dft", "energy_above_hull_meV_per_atom": 229, "magnetic_order": "none"}, "notes_on_the_results": {"notes": ["Electrons, whose edge lies at the zone-boundary point k = (0, 0.5, 0): 15.0 mₑ at 16° from [101], 47.1 at 6° from [1−1−1] and 64 at 16° from [11−1], with a harmonic mean of 29.0. Their density-of-states mass, with all bands and valleys, is 14.4 mₑ. At the edge's own wavevector, the next band lies 0.08 eV higher. Among the states within 0.1 eV of the edge, that vertical distance falls to zero.", "Holes, whose edge lies at a point near k = (0.06, 0.21, −0.08): 4.33 mₑ at 18° from a, 13.8 at 20° from the normal to the ac plane and 66 at 8° from c, with a harmonic mean of 9.43. Their density-of-states mass, with all bands and valleys, is 8.68 mₑ. At the edge's own wavevector, the next band lies 0.17 eV lower. Among the states within 0.1 eV of the edge, that vertical distance falls to about 0.02 eV.", "The remaining notes are on the crystal's structure and ground state.", "Its volume ends 7% smaller than in the measured structure from which it began. The calculation leaves out thermal and zero-point expansion."], "on_the_method": {"known_error": "We have no test on crystals of molecules or on bands as narrow as its electrons' and holes', whose masses depend strongly on the functional, and whose real carriers often hop as small polarons."}}, "run_times": {"this_property": ["r²SCAN+rVV10 single point with band energies, 6 runs (78 atoms, 18 k-points): from 11 s (bands at 2 k-points) to 93 s (bands at 320 k-points) on 16 vCPUs (Intel Xeon), summing to 5.2 min.", "BoltzTraP2, band interpolation and Boltzmann transport (78 atoms, 10 bands, 343 irreducible k-points): 6 s on 4 vCPUs (AMD EPYC).", "Together these used 84 vCPU-minutes."]}}